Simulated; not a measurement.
{"formula": "CaMgCu2", "space_group": "R-3m", "property": "relaxed structure and formation energy", "method": {"name": "r²SCAN", "program": "dft", "known_error": "On alloys and other crystals with few anions or none in our tests, it missed measured formation enthalpies by 0.05 eV per atom and volumes by 1.5% on average. Its competing phases and elements may have used any of our builds. Put on one zero, their energies agreed within 0.13 meV per atom in nine of ten, but about one magnetic run in fifty ended in another state."}, "notes": ["A learned potential took the relaxation's first steps, and DFT finished it. No distortion of lower symmetry was looked for, except any that an order of spins or orbitals brings, so the crystal may be unstable against one.", "The hull is built from a list of measured and predicted phases of these elements, in the same method. Most of those were relaxed by a learned potential and then loosely by DFT, which in a few left the potential's cell as it was.", "In our tests the cohesive energies of 22 transition metals missed by 0.4 eV per atom on average, and a compound carries its elements' errors in proportion.", "The states at the Fermi level are averaged over about 0.1 eV.", "The formation energy is relative to fcc Ca, hcp Mg and fcc Cu."], "values": {"formation_energy_eV_per_atom": -0.052, "energy_above_hull_meV_per_atom": 69, "cohesive_energy_eV_per_atom": 2.95, "band_gap_eV": 0.0, "states_at_fermi_level_per_eV_per_atom": 0.45, "unenhanced_sommerfeld_coefficient_mJ_per_K2_per_mol_of_atoms": 1.06, "density_g_per_cm3": 3.84, "volume_Å3_per_atom": 20.72, "magnetic_order": "none", "dimensions_of_bonding": 3, "is_polar": false, "nearest_neighbours_Å": {"Mg–Cu": 2.58, "Ca–Cu": 2.86}, "neighbours": {"Ca": "8 Cu (2 at 2.86 and 6 at 3.27 Å, the nearest two 180° apart) and 6 Mg at 3.54 Å", "Mg": "6 Cu at 2.58 Å and 6 Ca at 3.54 Å [distorted icosahedron]", "Cu": "3 Mg at 2.58 Å, 3 Cu at 2.68 Å and 4 Ca (1 at 2.86 and 3 at 3.27 Å)"}, "lowest_mixture_of_other_formulas": [{"formula": "CaMg2Cu9", "space_group": "P6_3/mmc", "share_of_atoms": 0.5, "formation_energy_eV_per_atom": -0.123, "structure_is_from": "OQMD"}, {"formula": "CaCu", "space_group": "P2_1/m", "share_of_atoms": 0.25, "formation_energy_eV_per_atom": -0.108, "structure_is_from": "the Materials Project"}, {"formula": "CaMg2", "space_group": "P6_3/mmc", "share_of_atoms": 0.25, "formation_energy_eV_per_atom": -0.131, "structure_is_from": "the Materials Project"}], "energy_above_that_mixture_meV_per_atom": 69}, "structure": {"cell": {"a": 4.417, "c": 14.714}, "sites": [["Ca", "3a", 0, 0, 0], ["Mg", "3b", 0, 0, 0.5], ["Cu", "6c", 0, 0, 0.1946]], "relaxed_in": "r²SCAN", "before_relaxation": {"source": "a calculated one from the Alexandria database", "space_group": "R-3m", "cell": {"a": 4.467, "c": 14.544}, "sites": [["Ca", "3a", 0, 0, 0], ["Mg", "3b", 0, 0, 0.5], ["Cu", "6c", 0, 0, 0.1986]]}}, "notes_on_the_results": {"notes": ["Another structure of this formula, one from Alexandria in space group Pnma, lies 17 meV per atom below the crystal. That structure has a formation energy of −0.069 eV per atom and 19.3 Å³ per atom, and is listed with 16 atoms in its primitive cell. On its own mesh of k-points, that structure's gap is zero in r²SCAN.", "No lower state came from starting with parallel spins."]}, "run_times": {"relaxation_and_ground_state": ["The learned potential PET-MAD, first guess at the structure, which DFT may not use (4 atoms): 11 s on 4 vCPUs (AMD EPYC).", "r²SCAN single point, 4 runs (4 atoms): from 9 s (100 k-points, spin-polarised) to 13 s (448 k-points, spin-polarised, light settings) on 4 vCPUs (Intel Xeon), summing to 42 s.", "r²SCAN relaxation (4 atoms, 675 k-points, 5 steps): 20 s on 4 vCPUs (Intel Xeon).", "r²SCAN relaxation (4 atoms, 2,700 k-points, 5 steps): 6 s on 16 vCPUs (AMD EPYC).", "r²SCAN single point with band energies (4 atoms, 675 k-points, bands at 292 k-points): 24 s on 4 vCPUs (Intel Xeon).", "Together these used 8.1 vCPU-minutes."]}}